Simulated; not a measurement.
{"formula": "BaZrN2", "space_group": "P4/nmm", "property": "dielectric response", "method": {"name": "r²SCAN perturbation theory, at 0 K", "program": "dft", "known_error": "In our tests against measurements, in r²SCAN, electronic permittivities over 5, in transition metals' compounds, were typically 16% too high (12 crystals), and static ones from 20 to 40 were 16% off (20, mostly measured at room temperature)."}, "notes": ["In our tests on crystals that have gaps under 1.5 eV and no Pb or Bi, the electronic permittivity was up to 40% off.", "The indices and the reflectance, at normal incidence, hold well below the gap and above the vibrations, and the polarisability is by Clausius and Mossotti's relation. A single permittivity is a mean over directions, and the single index and the reflectance follow from the mean electronic permittivity. The principal indices are listed lowest first, and the birefringence is their spread.", "Tensors have x along a and y in the plane of a and b, and a Born tensor is that of the atom at its site's listed position, with a row for each direction of the field. An element's sites are numbered in the structure's order.", "The listed frequencies are harmonic, at Γ and transverse, with each degenerate set given once. Stability away from Γ wasn't calculated.", "The remaining notes are on the crystal's structure and ground state.", "The gap in r²SCAN is typically 20 to 30% too narrow, by our tests."], "caution": "The crystal's structure or ground state is in some doubt; see the notes after the results.", "structure": {"origin_choice": 2, "cell": {"a": 4.17, "c": 8.401}, "sites": [["Ba", "2c", 0.25, 0.25, 0.3481], ["Zr", "2c", 0.25, 0.25, 0.9124], ["N", "2a", 0.75, 0.25, 0], ["N", "2c", 0.25, 0.25, 0.6754]], "relaxed_in": "r²SCAN", "starting_structure": "a calculated one from the Materials Project"}, "values": {"static_permittivity": 30.0, "electronic_permittivity": 6.78, "ionic_permittivity": 23.2, "refractive_index": 2.6, "principal_refractive_indices": [2.588, 2.588, 2.633], "birefringence": 0.045, "reflectance_below_the_gap": 0.198, "electronic_polarisability_Å3_per_formula_unit": 11.5, "static_permittivity_tensor": [[33.9, 0, 0], [0, 33.9, 0], [0, 0, 22.3]], "electronic_permittivity_tensor": [[6.7, 0, 0], [0, 6.7, 0], [0, 0, 6.93]], "born_charges_e": [{"site": "Ba", "mean": 2.83, "tensor": [[2.63, 0, 0], [0, 2.63, 0], [0, 0, 3.21]]}, {"site": "Zr", "mean": 4.2, "tensor": [[4.54, 0, 0], [0, 4.54, 0], [0, 0, 3.51]]}, {"site": "N1", "mean": -3.69, "tensor": [[-4.63, 0, 0], [0, -4.63, 0], [0, 0, -1.82]]}, {"site": "N2", "mean": -3.33, "tensor": [[-2.55, 0, 0], [0, -2.55, 0], [0, 0, -4.91]]}], "infrared_active_frequencies_cm-1": [78, 112, 210, 396, 482, 615], "permittivity_that_each_adds": [10.6, 3.8, 2.02, 5.52, 0.4, 0.91], "other_optical_frequencies_cm-1": [80, 116, 168, 231, 268, 321, 576, 713], "highest_polar_longitudinal_frequency_cm-1": 746}, "ground_state": {"method": "r²SCAN", "program": "dft", "energy_above_hull_meV_per_atom": 0, "magnetic_order": "none"}, "notes_on_the_results": {"notes": ["Of the 23.2 that the ions add to the mean permittivity, 10.6 comes from the vibration at 78 cm⁻¹ (kinetic energy 46% Ba, 38% Zr and 15% N), 5.52 from that at 396 cm⁻¹ (83% N and 17% Zr) and 3.80 from that at 112 cm⁻¹ (46% Ba, 34% Zr and 20% N). The polar vibrations' mean frequency, weighted by what each adds and taken over inverse squares, is 105 cm⁻¹.", "The lowest optical vibration's kinetic energy is 46% Ba, 38% Zr and 15% N, and the highest one's 88% N and 11% Zr.", "The structure's symmetry forbids piezoelectricity.", "The remaining notes are on the crystal's structure and ground state.", "Learned potentials relaxed some other structures of this formula and put them higher, and DFT didn't calculate them, so one may still be lower."]}, "run_times": {"this_property": ["r²SCAN DFPT Γ-point phonons, permittivity and Born charges with their ground state (8 atoms, 144 k-points, 640-point k-mesh for the field's response in a reduced basis): 2.7 min on 16 vCPUs (AMD EPYC)."]}}